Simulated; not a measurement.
{"formula": "VCoSb", "space_group": "F-43m", "property": "relaxed structure and formation energy", "method": {"name": "r²SCAN", "program": "dft", "known_error": "On magnetic metals in our tests, it missed measured formation enthalpies by 0.08 eV per atom and volumes by 2% on average."}, "notes": ["A learned potential took the relaxation's first steps, and DFT finished it. No distortion of lower symmetry was looked for, except any that an order of spins or orbitals brings, so the crystal may be unstable against one.", "The values with spin–orbit coupling rest on a further run, with no atom moved and the spins started along c. All the others leave it out.", "The hull is built from a list of measured and predicted phases of these elements, in the same method. Most of those were relaxed by a learned potential and then loosely by DFT, which in a few left the potential's cell as it was.", "In our tests the cohesive energies of 22 transition metals missed by 0.4 eV per atom on average, and a compound carries its elements' errors in proportion.", "The states at the Fermi level are averaged over about 0.1 eV.", "r²SCAN puts the magnetic metals Cr, Fe and Co too low in energy beside many of their compounds, so one that has been made can seem unstable, most of all where that element is among its competing phases. In our tests, the formation energies of CoSb, Co₂P, Zr₂Co, HfCo₂, FeGe, FeSi and Cr₃Si lay about 0.1 to 0.2 eV per atom above measured ones, but those of Pt's alloys with Cr or Fe (CrPt₃, FePt, FePt₃ and Fe₃Pt) lay about as far below.", "r²SCAN can give a metal moments that are too large, or that the real one lacks, and can choose the wrong order.", "r²SCAN's large moments on V made several metals' volumes over 5% too large in our tests."], "structure": {"cell": {"a": 5.812}, "sites": [["V", "4a", 0, 0, 0], ["Co", "4c", 0.25, 0.25, 0.25], ["Sb", "4b", 0.5, 0.5, 0.5]], "relaxed_in": "r²SCAN", "before_relaxation": {"source": "a calculated one from the Materials Project", "space_group": "F-43m", "cell": {"a": 5.815}, "sites": [["V", "4a", 0, 0, 0], ["Co", "4c", 0.25, 0.25, 0.25], ["Sb", "4b", 0.5, 0.5, 0.5]]}}, "values": {"formation_energy_eV_per_atom": -0.183, "energy_above_hull_meV_per_atom": 53, "cohesive_energy_eV_per_atom": 4.16, "band_gap_eV": 0.0, "states_at_fermi_level_per_eV_per_atom": 0.96, "unenhanced_sommerfeld_coefficient_mJ_per_K2_per_mol_of_atoms": 2.27, "density_g_per_cm3": 7.84, "volume_Å3_per_atom": 16.36, "magnetic_order": "ferrimagnetic", "kind_of_order_is_decided_in_this_method": true, "net_moment_μB_per_formula_unit": 1.0, "formation_energy_with_spin_orbit_eV_per_atom": -0.18, "band_gap_with_spin_orbit_eV": 0.0, "states_at_fermi_level_with_spin_orbit_per_eV_per_atom": 0.96, "dimensions_of_bonding": 3, "is_polar": false, "nearest_neighbours_Å": {"Co–Sb": 2.52, "V–Co": 2.52}, "neighbours": {"V": "4 Co at 2.52 Å and 6 Sb at 2.91 Å", "Co": "4 V at 2.52 Å and 4 Sb at 2.52 Å", "Sb": "4 Co at 2.52 Å and 6 V at 2.91 Å"}, "lowest_mixture_of_other_formulas": [{"formula": "V4Co5Sb5", "space_group": "I-4", "share_of_atoms": 0.875, "formation_energy_eV_per_atom": -0.235, "structure_is_from": "OQMD"}, {"formula": "V3Sb", "space_group": "Pm-3n", "share_of_atoms": 0.083, "formation_energy_eV_per_atom": -0.278, "structure_is_from": "the Materials Project"}, {"formula": "VCo", "space_group": "Pm-3m", "share_of_atoms": 0.042, "formation_energy_eV_per_atom": -0.155, "structure_is_from": "the Materials Project"}], "energy_above_that_mixture_meV_per_atom": 53}, "measured": ["Measured: saturation moment per atom 0.06 μB (C1b, annealed at 850 C, weak itinerant ferromagnet, static magnetization).", "Measured: saturation moment per atom 0.06 μB (C1_b half-Heusler)."], "notes_on_the_results": {"notes": ["The formation energy is relative to bcc V, ferromagnetic fcc Co (lower in r²SCAN than its usual form) and rhombohedral Sb.", "Learned potentials relaxed some other structures of this formula and put them higher, and DFT didn't calculate them. The nearest are in space groups Fm-3m, P4/nmm and Pnma, and are estimated to lie about 110, 135 and 160 meV per atom higher.", "The relaxed crystal is itself among the listed phases, one from the Materials Project, and the Materials Project or the COD lists a sample in its space group."]}, "run_times": {"relaxation_and_ground_state": ["r²SCAN single point, 11 runs: from 3 s (3 atoms, 1,024 k-points, light settings) to 1.7 min (12 atoms, 256 k-points, spin-polarised, light settings) on 4 vCPUs, summing to 7.8 min.", "r²SCAN relaxation (3 atoms, 9×9×9 k-mesh, spin-polarised, 3 steps): 37 s on 4 vCPUs (Intel Xeon 6975P-C).", "r²SCAN relaxation, 2 runs (spin-polarised): 29 s (3 atoms, 16×16×16 k-mesh, 3 steps) and 37 s (6 atoms, 392 k-points, 6 steps) on 16 vCPUs.", "r²SCAN single point with band energies, 3 runs (3 atoms, 16×16×16 k-mesh, spin-polarised): from 24 s (bands at 11 k-points) to 48 s (bands at 22 k-points) on 4 vCPUs, summing to 1.7 min.", "r²SCAN single point with density of states (3 atoms, 14×14×14 k-mesh, spin-polarised): 24 s on 4 vCPUs (Intel Xeon 6975P-C).", "r²SCAN+SOC single point with density of states (3 atoms, 14×14×14 k-mesh): 4.7 min on 4 vCPUs (Intel Xeon 6975P-C).", "Together these used 78 vCPU-minutes."]}}